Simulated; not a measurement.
{"formula": "CuSO4", "space_group": "Pnma", "property": "relaxed structure and ground state", "method": {"name": "HSEsol", "program": "dft", "in_general": "The crystal is relaxed with density functional theory in a plane-wave PAW code, using HSEsol, a hybrid of PBEsol with a quarter of exact exchange at short range, with spin. DFT starts from a learned potential's guess (PET-MAD or PET-OMat) where that lies near the starting structure, and from the starting structure too where the guess goes far. A few collinear magnetic orders are tried wherever a moment survives, and the relaxation keeps the starting symmetry unless such an order lowers it. All this is at 0 K, for perfectly ordered crystals, without zero-point energy, spin–orbit coupling, a Hubbard U or long-range dispersion forces. Here r²SCAN relaxes each crystal first and searches its magnetic orders. HSEsol then relaxes it again on a coarser k-mesh, and its energy is corrected to the usual mesh by the change that r²SCAN shows between the two. In HSE06, where we tested it, that leaves an error of about 2 meV per atom in an insulator, and up to 20 in a metal. Where both functionals give a crystal no moments and a gap of over 0.15 eV, and r²SCAN shows that the coarser mesh displaces its structure, that is corrected in the same way.", "caveats": ["HSEsol keeps HSE06's screening length, which HSE06's authors chose partly by its agreement with 13 solids' measured band gaps, and this crystal may have been among them."]}, "structure": {"cell": {"a": 8.32, "b": 6.634, "c": 4.845}, "sites": [["Cu", "4a", 0, 0, 0], ["S", "4c", 0.184, 0.25, 0.4464], ["O", "4c", 0.1284, 0.25, 0.7287], ["O", "4c", 0.3659, 0.25, 0.4373], ["O", "8d", 0.134, 0.0665, 0.3037]], "relaxed_in": "HSEsol", "starting_structure": "a measured one from the Crystallography Open Database", "before_relaxation": {"space_group": "Pnma", "cell": {"a": 8.409, "b": 6.709, "c": 4.833}, "sites": [["Cu", "4a", 0, 0, 0], ["S", "4c", 0.1836, 0.25, 0.4498], ["O", "4c", 0.1293, 0.25, 0.7353], ["O", "4c", 0.3646, 0.25, 0.4385], ["O", "8d", 0.1328, 0.0674, 0.3083]]}}, "values": {"volume_Å3_per_atom": 11.14, "density_g_per_cm3": 3.96, "formation_energy_eV_per_atom": -1.287, "band_gap_eV": 3.71, "least_direct_gap_eV": 3.86, "magnetic_order": "antiferromagnetic", "net_spin_moment_μB_per_formula_unit": 0.0, "largest_atomic_spin_moment_μB": 0.79}, "measured": ["Measured at an unlisted temperature: a = 8.409 Å, b = 6.709 Å and c = 4.833 Å (Wildner and Giester, Mineralogy and Petrology, 1988; COD 9009830). The relaxed volume is 1.9% smaller. In the measured cell, the relaxed fractional coordinates put every atom within 0.04 Å of its measured place."], "notes_on_the_results": {"notes": ["Relaxed CuSO₄: space group Pnma, 24 atoms in the primitive cell, 11.14 Å³ per atom, 3.96 g/cm³", "Neighbours: Cu has 6 O (2 at 1.90, 2 at 2.02 and 2 at 2.37 Å) [CuO₆ octahedron, uneven bonds, angles 76 to 104°]. S has 4 O (1 at 1.44, 2 at 1.46 and 1 at 1.51 Å). O1 has 1 S at 1.44 Å and 2 Cu at 2.37 Å. O2 has 1 S at 1.51 Å and 2 Cu at 2.02 Å. O3 has 1 S at 1.46 Å and 1 Cu at 1.90 Å (S–O–Cu 137°). The shortest Cu–Cu distance is 3.32 Å.", "Formation energy: −1.287 eV per atom, from fcc Cu (space group Fm-3m), orthorhombic S₈ (space group Fddd) and O₂ molecules.", "Magnetism: antiferromagnetic, with no net moment. Spins are opposed in all of the Cu–Cu pairs at 3.32 Å. The spins form alternating (010) layers, 3.3 Å apart. The moments within atomic spheres, whose radii are about 0.4 of each atom's shortest bond and so grow with it, are Cu ±0.79 μB. r²SCAN searched the magnetic orders from 16 collinear starts, and its best with opposed spins was then relaxed in HSEsol, as were parallel spins. In HSEsol it lies 7.4 meV per Cu below them. In r²SCAN itself, the best order with opposed spins lies 14.6 meV per Cu below parallel spins.", "r²SCAN had relaxed the crystal to 11.35 Å³ per atom.", "Band gap (HSEsol): 3.71 eV, indirect, from a point near k = (0, 0, 0.43) to the zone-boundary point k = (0, 0.5, 0). The least direct gap is 3.86 eV, at the zone-boundary point k = (0.5, 0, 0.5). On this structure r²SCAN's gap is 1.17 eV, and its least direct gap is 1.30 eV. Here k is in the reciprocal axes of the conventional cell."]}, "run_times": {"this_calculation": ["r²SCAN single point, 9 runs (24 atoms): from 9 s (54 k-points, light settings) to 40 s (48 k-points, spin-polarised, light settings) on 4 vCPUs (AMD EPYC), summing to 4.2 min.", "r²SCAN single point, 19 runs (spin-polarised): from 7 s (24 atoms, 54 k-points, light settings) to 46 s (24 atoms, 144 k-points) on 16 vCPUs, summing to 7.2 min.", "r²SCAN relaxation, 2 runs (24 atoms, spin-polarised): 70 s (36 k-points, 7 steps) and 2.6 min (72 k-points, 9 steps) on 16 vCPUs (Intel Xeon).", "HSEsol single point, 4 runs (24 atoms, 24 k-points, spin-polarised): 3.0 to 4.0 min each on 16 vCPUs, summing to 13 min.", "PBEsol+U single point, 5 runs (24 atoms, 12 k-points, spin-polarised): 9 to 33 s each on 4 vCPUs (AMD EPYC), summing to 78 s.", "PBEsol+U search for the lowest filling of the orbitals, 2 runs (24 atoms, 12 k-points, spin-polarised, light settings): 9 to 50 s each on 4 vCPUs (AMD EPYC).", "HSEsol relaxation, 2 runs (24 atoms, 24 k-points, spin-polarised): 11 min (7 steps) and 13 min (8 steps) on 16 vCPUs (AMD EPYC).", "r²SCAN single point with band energies, 3 runs (24 atoms, 144 k-points, spin-polarised): from 21 s (bands at 9 k-points) to 61 s (bands at 96 k-points) on 16 vCPUs, summing to 1.9 min.", "HSEsol single point with band energies (24 atoms, 32 k-points, bands at 2 k-points, spin-polarised): 4.7 min on 16 vCPUs (Intel Xeon).", "Together these used 15 vCPU-hours."]}}